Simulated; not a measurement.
{"conductor": "W (bcc)", "boundary": "Σ3 (111)[1-10] symmetric tilt boundary", "disorientation_deg": 60, "series": ["The resistance of grain boundaries in W (bcc): symmetric tilt about [1-10]", "The resistance of grain boundaries in W (bcc): symmetric tilt about [11-2]", "The resistance of grain boundaries in W (bcc): twist on (111)", "The resistance of grain boundaries in W (bcc): the misorientation of the (111) twin, on other planes through [1-10]", "The resistance of the Σ3 (111)[1-10] symmetric tilt boundary in cubic conductors"], "method": "Landauer transmission at zero bias between two semi-infinite perfect crystals, from plane-wave PAW DFT in our DFT code, in r²SCAN, PBEsol, LAK (the meta-GGA of Lebeda, Aschebrock and Kümmel) and PBEsol+SOC (with spin–orbit coupling), all on one structure. The junction's potential comes from a slab of 53 atoms, with about 15 Å or more of each crystal, k-points that span 38 Å or more, a Gaussian smearing of 0.1 eV and no search for lower electronic states. The program then solved that slab again with Fermi–Dirac occupations at 300 K, on k-points that it chose for an error of 1% in the resistance (112 inequivalent ones in r²SCAN, where the table of runs counts the first run's). Each crystal's potential comes from a bulk run of its own. The plane waves fade out smoothly around 330 eV in r²SCAN, 330 eV in PBEsol, 570 eV in LAK and 330 eV in PBEsol+SOC. The conductance per area, G, is averaged over the electrons' energies at 300 K, with the atoms at rest, and is summed over 379 inequivalent k-points in r²SCAN, which the program refined. With G₁ and G₂ the perfect crystals' ballistic conductances, the specific resistance is 1/G − (1/G₁ + 1/G₂)/2, a formula that takes the arriving electrons' directions to be randomised. 1 fΩ m² is 10⁻¹⁵ Ω m².", "structure_found_by": "The clean boundary is flat, ordered and at 0 K. 3,312 trials on interatomic potentials, ranked by the learned potential PET-MAD, proposed its forms. r²SCAN relaxed the best in a periodic bicrystal, whose boundaries are about 14 Å apart, and this is the lowest that ended soundly, or the simplest that ties with it. It was then set between two perfect crystals at r²SCAN's lattice, which were held at the offset of that bicrystal's grains, and r²SCAN relaxed the 20 Å between them again, in a slab with about 7 Å or more of each.", "tests": "On 15 ordered grain boundaries in 11 conductors, 25 Å of each crystal in the slab changed the resistance by at most 0.5%. Relaxing a region about 10 Å thicker around each of those boundaries changed its resistance by at most 2%. As a second code, SIESTA with TBtrans repeated 200 of our smaller ordered boundaries in PBEsol, on the same structures and by the same formula. Of those, 95 had a guest, and 183 were drawn at random. It gave no result on 2 more. Our DFT code's whole resistance differed from SIESTA's by a median 1.3%, and by at most 20%.", "lab_check": "This method missed its lab check. As a share of what measured polycrystals show for each boundary crossed, which is itself uncertain by up to twofold, the median resistance of clean coincidence boundaries was about 90% in Al, 20% in Cu and 20% in Ni. Against less certain measurements it was about 50% in Au and 80% in Mo. Aluminium's coherent twin resisted 9 times as much as in its one measurement, in each of two programs. Earlier studies by this method missed too, as real boundaries in bulk metals resisted more than the calculated ones.", "results": {"r²SCAN": {"specific_resistance_fOhm_m2": 1.47, "conductance_per_fOhm_m2": 0.3772, "perfect_crystal's_ballistic_conductance_per_fOhm_m2": 0.844, "percent_of_channels_reflected": 55.3, "program's_estimate_of_the_k_sum's_error_in_the_conductance_percent": 0.5}, "PBEsol": {"specific_resistance_fOhm_m2": 1.41, "conductance_per_fOhm_m2": 0.4027, "perfect_crystal's_ballistic_conductance_per_fOhm_m2": 0.93, "percent_of_channels_reflected": 56.7, "program's_estimate_of_the_k_sum's_error_in_the_conductance_percent": 0.7}, "LAK": {"specific_resistance_fOhm_m2": 1.68, "conductance_per_fOhm_m2": 0.3296, "perfect_crystal's_ballistic_conductance_per_fOhm_m2": 0.737, "percent_of_channels_reflected": 55.3, "program's_estimate_of_the_k_sum's_error_in_the_conductance_percent": 0.6}, "PBEsol+SOC": {"specific_resistance_fOhm_m2": 1.44, "conductance_per_fOhm_m2": 0.3698, "perfect_crystal's_ballistic_conductance_per_fOhm_m2": 0.792, "percent_of_channels_reflected": 53.3, "program's_estimate_of_the_k_sum's_error_in_the_conductance_percent": 0.7}}, "range_across_methods_as_percent_of_their_mean": 18.0, "resistivity_that_one_such_boundary_across_a_line_every_10_nm_would_add_uOhm_cm": {"r²SCAN": 14.7, "PBEsol": 14.1, "LAK": 16.8, "PBEsol+SOC": 14.4}, "copper_calculated_likewise": {"boundary": "Σ5 (210)[001] symmetric tilt boundary", "specific_resistance_fOhm_m2": {"r²SCAN": 0.142, "PBEsol": 0.14, "LAK": 0.146}, "this_boundary's_over_that": {"r²SCAN": 10, "PBEsol": 10, "LAK": 12}}, "the_boundary": {"about": "In r²SCAN, for the clean boundary in the periodic bicrystal. A bond joins atoms within 3.83 Å. An atom is disturbed if its neighbours lie, as a root mean square, over a tenth of the shortest bond from their places in either grain.", "lattice_constants_A": [3.169, 3.169, 3.169], "energy_J_m2": 2.584, "excess_volume_A3_per_A2": 0.36, "repeat's_area_A2": 17.4, "the_boundary's_plane_is": "a mirror", "disturbed_atoms_per_nm2": 28.7, "net_bonds_missing_per_nm2": 23.0, "shortest_distances_A": {"bicrystal": {"W–W": 2.49}, "bulk": {"W–W": 2.74}}}, "its_electrons": {"method": "r²SCAN", "percent_reflected_at_0.15_eV_below_the_Fermi_level_at_it_and_0.15_eV_above": [55, 55, 61], "least_and_most_Bader_charge_e": {"between_the_crystals": {"W": [-0.21, 0.2]}, "in_the_lower_crystal": {"W": 0.01}}}, "structure": {"repeat_in_the_plane_A": [[4.4816, 0.0, 0.0], [2.2408, 3.8812, 0.0]], "lower_crystal": {"fills_the_heights_below_A": 4.296, "vectors_A": [[2.2408, -3.8812, 0.0], [4.4816, 0.0, 0.0], [2.2408, -1.2937, 0.9148]], "atoms_A": [["W", 4.482, 2.587, 6.583]]}, "atoms_between_A": [["W", 2.241, 1.294, 4.754], ["W", 0.0, 0.0, 5.667], ["W", 4.482, 2.587, 6.577], ["W", 2.241, 1.294, 7.489], ["W", 0.0, 0.0, 8.421], ["W", 4.482, 2.587, 9.338], ["W", 2.241, 1.294, 10.222], ["W", 0.0, 0.0, 11.186], ["W", 4.482, 2.587, 12.081], ["W", 2.241, 1.294, 12.836], ["W", 0.0, 0.0, 14.08], ["W", 2.241, 1.294, 15.324], ["W", 4.482, 2.587, 16.079], ["W", 0.0, 0.0, 16.974], ["W", 2.241, 1.294, 17.939], ["W", 4.482, 2.587, 18.822], ["W", 0.0, 0.0, 19.739], ["W", 2.241, 1.294, 20.671], ["W", 4.482, 2.587, 21.583], ["W", 0.0, 0.0, 22.493], ["W", 2.241, 1.294, 23.406]], "upper_crystal": {"fills_the_heights_above_A": 23.864, "vectors_A": [[-2.2408, 3.8812, 0.0], [-4.4816, 0.0, 0.0], [-2.2408, 1.2937, 0.9148]], "atoms_A": [["W", 2.241, 1.294, 20.663]]}}, "run_times": ["r²SCAN relaxation between two leads, in our DFT code (37 atoms): 25 s on 16 vCPUs (AMD EPYC).", "r²SCAN transmission in our DFT code (53 atoms): 286 s on 32 vCPUs (AMD EPYC).", "PBEsol transmission in our DFT code (53 atoms): 256 s on 32 vCPUs (AMD EPYC).", "LAK transmission in our DFT code (53 atoms): 699 s on 32 vCPUs (AMD EPYC).", "PBEsol+SOC transmission in our DFT code (53 atoms): 119 s on one H200."]}